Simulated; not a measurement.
{"material": "amorphous Al₇₁La₁₅Ba₁₄ oxynitride with 32% N", "nominal_atomic_percent": {"Al": 31.8, "Ba": 6.27, "La": 6.72, "N": 17.67, "O": 37.54}, "how_its_cells_were_made": "The learned potential PET-MAD-S 1.6 cooled 6 melts of about 101 atoms (starting temperature 3300 to 3900 K) at 72 to 85 K/ps, with its pressure corrected to DFT's, to 45% of their starting temperature, and then to 300 K in a few ps. VASP, in r²SCAN+rVV10 without spin, then relaxed each glass's atoms and volume at 0 K. Springs kept the hot anions from pairing. So fast a quench leaves more disorder than a real glass has, and the composition may really crystallise or unmix.", "cell": "Number 2 of 6. One cell's values scatter about the glass's.", "atoms_in_the_cell": {"Al": 31, "Ba": 7, "La": 7, "N": 18, "O": 37}, "structure": {"method": "A learned potential's quench, last relaxed in r²SCAN+rVV10 by our DFT code.", "cubic_cell_side_angstrom": 11.16, "positions_angstrom": {"Al": [[3.42, 9.26, 1.71], [0.13, 8.14, 1.91], [0.41, 6.77, 10.51], [5.81, 10.36, 3.01], [1.15, 8.02, 5.47], [3.41, 6.27, 0.81], [2.65, 2.23, 4.97], [4.81, 3.31, 6.95], [0.59, 2.64, 9.22], [3.49, 3.8, 10.06], [4.96, 0.13, 5.77], [7.51, 4.79, 5.8], [0.02, 3.34, 4.03], [4.87, 8.44, 7.34], [10.33, 6.98, 7.76], [5.99, 7.54, 1.8], [3.6, 0.62, 3.12], [8.46, 9.58, 2.9], [1.41, 5.7, 2.5], [7.2, 7.51, 4.78], [10.22, 6.23, 4.71], [2.31, 7.8, 8.28], [2.41, 10.27, 6.06], [9.44, 4.65, 9.58], [9.43, 1.79, 10.76], [2.89, 3.55, 2.13], [4.16, 9.02, 10.4], [4.4, 1.13, 0.64], [9.18, 1.69, 2.1], [0.34, 1.38, 6.46], [9.99, 3.87, 6.68]], "Ba": [[11.07, 10.16, 8.54], [8.44, 8.0, 10.73], [5.8, 5.96, 8.71], [8.12, 9.95, 6.73], [3.53, 0.73, 8.84], [6.98, 2.15, 4.15], [9.13, 5.02, 1.97]], "La": [[7.17, 0.09, 0.36], [7.18, 2.21, 8.52], [4.24, 6.09, 4.8], [6.14, 3.81, 0.34], [1.15, 10.83, 0.47], [1.63, 4.94, 7.09], [11.12, 0.01, 3.8]], "N": [[3.73, 10.57, 0.26], [9.57, 2.79, 3.41], [5.77, 4.54, 6.0], [11.13, 2.77, 7.53], [3.3, 5.38, 2.44], [8.58, 0.64, 9.58], [3.6, 2.81, 0.53], [4.82, 3.41, 8.78], [5.32, 0.85, 2.24], [0.91, 1.95, 4.82], [3.74, 7.0, 7.46], [4.36, 7.89, 0.83], [0.78, 6.83, 8.7], [11.06, 6.67, 3.02], [10.94, 4.65, 5.33], [8.33, 6.04, 4.83], [8.05, 2.4, 0.82], [6.91, 9.22, 1.92]], "O": [[10.97, 8.3, 0.09], [9.98, 5.9, 10.66], [10.36, 1.0, 0.94], [1.93, 3.77, 9.28], [9.75, 5.25, 7.91], [1.73, 8.88, 1.87], [1.56, 6.24, 0.63], [5.38, 8.91, 9.06], [10.1, 9.37, 2.34], [8.43, 0.22, 2.83], [8.31, 3.38, 6.48], [3.49, 2.52, 3.45], [10.31, 3.2, 10.15], [5.49, 1.54, 6.69], [4.11, 5.36, 10.64], [5.9, 7.21, 3.57], [6.85, 6.2, 0.97], [6.26, 7.95, 6.29], [6.23, 10.83, 4.71], [1.47, 9.59, 4.69], [9.21, 8.17, 8.33], [5.67, 1.38, 10.49], [1.73, 0.4, 7.04], [2.04, 6.58, 5.11], [1.05, 1.04, 9.77], [10.3, 0.09, 6.13], [8.28, 8.86, 4.46], [2.59, 8.94, 9.58], [4.17, 10.0, 6.69], [1.99, 0.48, 2.42], [1.1, 3.93, 2.63], [4.11, 9.88, 3.19], [1.69, 8.86, 6.98], [10.72, 7.41, 6.02], [3.43, 0.55, 4.99], [3.21, 3.34, 6.19], [7.73, 4.24, 9.64]]}}, "density": {"method": "The volume that VASP's r²SCAN+rVV10 gave after the learned potential's quench.", "known_error": "It was 4% from the measured density (root mean square) in 45 oxide glasses and dense films.", "g_per_cm3": 4.32}, "thermal_conductivity": {"method": "Calculated by the harmonic theory of Allen and Feldman, in r²SCAN+rVV10 without spin, by our plane-wave PAW DFT code. That relaxed the cell's atoms again at its volume, to 0.003 eV/Å, and found its force constants by perturbation theory, at 500 eV and Γ. They were interpolated to 4×4×4 wavevectors, with the long-ranged forces of the Born charges. A mode's diffusivity sums its couplings to the others by the heat flux, and we gave that sum's delta function a Gaussian's standard deviation of 1.2 meV, which is four spacings of the lower half of the modes. The modes have Bose–Einstein statistics, and the structure is frozen at every temperature. Anharmonicity, the long free paths of sound waves, any electrons' heat and a film's interfaces are left out.", "known_error": "It usually reads low, and it failed its check on films. For about 55 bulk oxide glasses at room temperature, it gave a median 0.8 of the measured value, and 0.65 to 1.1 for eight in ten. About a quarter of those were measured as diffusivities, which we multiplied by our own heat capacities. For 19 oxide and nitride films the median was 0.8 too, but that range was 0.5 to 1.6, and it predicted the changes between one laboratory's films no better than assuming none. In–Zn and In–Ga–Zn oxides read 0.45 to 0.75, and no oxide of Hf or Zr could be checked. Other temperatures are nearly unchecked, and the cold values can be much lower still, as Si₃N₄'s was at 100 K.", "at_300_k_w_per_m_k": 0.844, "along_x_y_and_z_at_300_k_w_per_m_k": [0.803, 0.841, 0.889], "by_temperature_w_per_m_k": {"100 K": 0.36, "150 K": 0.543, "200 K": 0.678, "250 K": 0.774, "300 K": 0.844, "400 K": 0.933, "500 K": 0.983, "600 K": 1.01}}, "dielectric_response": {"method": "Perturbation theory in r²SCAN+rVV10 by our DFT code, on a shifted 2×2×2 mesh, with the ions' part from the harmonic modes at Γ. One soft mode can dominate that part in a cell.", "known_error": "These weren't themselves checked against measurements. In 356 oxide cells both constants were a median 2% above those of a method in VASP, whose static constant erred by about 25% against measured oxides. That one was 1.6 to 1.8 times too high for five of nine films with much La or Zr, and only 0.4 to 0.6 of the four highest measured constants, those of Nb₂O₅, SrTa₂O₆, LaLuO₃ and a bismuth borate.", "electronic_dielectric_constant": 3.83, "static_dielectric_constant": 13.4, "mean_born_charges_e": {"Al": 2.56, "Ba": 2.69, "La": 3.85, "N": -2.49, "O": -2.17}}, "run_times": ["r²SCAN+rVV10 relaxation, perturbation theory with a field and Allen–Feldman sums in our DFT code (100 atoms): 457 s on 16 vCPUs (AMD EPYC)."]}